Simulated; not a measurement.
{"formula": "BeCdSi2P4", "space_group": "I-4", "property": "surface energy and band edges", "of": {"face": "(0 0 1)", "terminations": ["2 P, with BeSi at 1.20 Å beneath it as cut", "CdSi, with 2 P at 1.42 Å beneath it as cut"]}, "method": {"name": "r²SCAN on a slab", "program": "dft"}, "notes": ["The cut breaks 6.9 Cd–P (2.50 Å) and 6.9 Si–P (2.25 Å) bonds per nm², for the two new faces together.", "The slab's two sides differ, so its energy and stress are their means, and any pair of numbers is in the order of the terminations.", "The slab is bare and stoichiometric. A learned potential (PET-OMat) chose its cut.", "The remaining notes are on the crystal's structure and ground state.", "The gap in r²SCAN is typically 20 to 30% too narrow, by our tests."], "caution": "Some of these results are doubtful; see the notes after them.", "values": {"mean_surface_energy_J_per_m2": null, "ionisation_energy_eV": null, "electron_affinity_eV": null}, "structure": {"cell": {"a": 5.376, "c": 10.466}, "sites": [["Be", "2a", 0, 0, 0], ["Cd", "2c", 0, 0.5, 0.25], ["Si", "2b", 0, 0, 0.5], ["Si", "2d", 0, 0.5, 0.75], ["P", "8g", 0.2257, 0.2668, 0.8856]], "relaxed_in": "r²SCAN", "starting_structure": "a calculated one from the Open Quantum Materials Database", "slab": {"atoms": 64, "thickness_A": 20.9, "surface_cell": {"a": 5.38, "b": 10.75, "gamma": 90.0}}}, "ground_state": {"method": "r²SCAN", "program": "dft", "energy_above_hull_meV_per_atom": 48, "magnetic_order": "none"}, "notes_on_the_results": {"notes": ["As cut, the slab has an electric field inside, from a polar cut or from charge that passes between its sides, and it wasn't relaxed. Another termination of this face needn't have one. Such a field tilts a slab's levels, and makes its energy depend on its thickness. So its figures are unreliable, and none is given as a value."], "on_the_method": {"known_error": "None applies, since it gives no value."}}, "run_times": {"this_property": ["The learned potential PET-OMat, first guess at the structure, which DFT may not use (8 atoms): 11 s on 4 vCPUs (AMD EPYC).", "The learned potential PET-OMat, screening and relaxations of candidate slabs, 4 runs (at most 128 atoms): from 57 s (1 face) to 5.5 min (13 faces) on 16 vCPUs (AMD EPYC), summing to 8.5 min.", "r²SCAN relaxation in a fixed cell, 2 runs (cell with vacuum): 39 s (24 atoms, 9 k-points, 5 steps) and 55 s (32 atoms, 6 k-points, 6 steps) on 4 vCPUs (Intel Xeon).", "r²SCAN single point, 4 runs: from 10 s (8 atoms, 72 k-points) to 46 s (24 atoms, 16 k-points, cell with vacuum) on 4 vCPUs (Intel Xeon), summing to 1.8 min.", "r²SCAN relaxation in a fixed cell, 6 runs (cell with vacuum): from 13 s (48 atoms, 6 k-points, 6 steps) to 2.4 min (64 atoms, 15 k-points, 7 steps) on 16 vCPUs, summing to 5.7 min.", "r²SCAN single point, 24 runs: from 7 s (48 atoms, 6 k-points, cell with vacuum) to 5.2 min (80 atoms, 54 k-points, cell with vacuum) on 16 vCPUs, summing to 19 min.", "r²SCAN single point, 4 runs: from 15 s (8 atoms, 96 k-points) to 41 s (32 atoms, 6 k-points, cell with vacuum) on 4 vCPUs (Intel Xeon), summing to 87 s.", "r²SCAN single point with band energies, 4 runs (cell with vacuum): from 24 s (40 atoms, 16 k-points, bands at 20 k-points) to 2.9 min (64 atoms, 18 k-points, bands at 22 k-points) on 16 vCPUs, summing to 5.9 min.", "r²SCAN single point with band energies, 2 runs (8 atoms, bands at 1 k-point): 6 s (4×4×4 k-mesh) and 7 s (75 k-points) on 4 vCPUs (Intel Xeon).", "HSE06 single point with band energies (8 atoms, 75 k-points, bands at 3 k-points): 10 s on 16 vCPUs (Intel Xeon).", "HSE06 single point, 4 runs (cell with vacuum): from 29 s (24 atoms, 4 k-points) to 2.2 min (48 atoms, 6 k-points) on 16 vCPUs, summing to 4.8 min.", "Together these used 12 vCPU-hours.", "These runs were for 7 cuts of its faces together."]}}